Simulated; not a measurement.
{"film": "organosilicate glass (SiCOH) with one methyl group to three Si", "guest": "Os", "charge": "0", "method": "Plane-wave PAW DFT in our DFT code, at Γ, in fixed periodic cells with one added atom of the guest. Many starts were proposed by a learned potential, and r²SCAN found every structure here, with a cutoff of 330 eV, coarse grids and a held total spin. Energies are single points at those structures, with a free spin and the program's search for lower electronic states, in r²SCAN, r²SCAN+rVV10 and PBEsol at 570 eV, and in HSE06 and DD-PBE0 at 510 eV. (The cutoffs are smooth, and the program's warnings quote their upper ends, 10% higher.) Another method may prefer another site, spin or path than r²SCAN's. DD-PBE0 is PBE0 with 1/ε∞ of exact exchange, here 0.48. A full shell with a wide gap was tested for a magnetic state only in r²SCAN. There is no spin–orbit coupling, and no thermal or zero-point term. A cell's highest filled and lowest empty Kohn–Sham levels are given where they lie at the guest, shifted for its images, which can put them outside the gap.", "cells": "The film is modelled by 5 periodic cells, with no surface, which were chosen from 12 for a low energy and a wide gap. Each was built from chosen groups, with no dangling bond, by Wooten, Winer and Weaire's bond switching on our own rough springs, at a chosen 1.72 g/cm³, so its chemistry is assumed, and a deposited film has more defects. The learned potential PET-MAD-S 1.6 then relaxed each, with or without a brief anneal, and kept whichever of 60 or more local disturbances lowered it, and r²SCAN+rVV10 relaxed it to zero stress. This record uses 3 of them.", "check_against_measurements": "This film and charge haven't been checked. In the method's main check, which it missed, singly charged ions' barriers in SiO₂ and As₂Se₃ were about a quarter too low. Six looser comparisons were from 56% too low to 31% too high, and four disputed or doubtful measurements were missed by factors of 2 to 9.", "known_errors": "Cells' barriers scatter by a median 21% of their mean. A missed chain leaves a barrier too high, and a missed site too low. Searched twice as hard from another seed, 11 barriers under 2.8 eV moved by a mean of 7% (37% at worst). Higher ones are usually too high: 11 moved by a mean of 12% (39% at worst), mostly downwards. The RPA, at r²SCAN's structures, differed from 113 full shells' barriers by a mean of 4%, and VASP's r²SCAN from 14 barriers by 1%. In cells four times as large, 9 barriers at charge +1 moved by a mean of 1.4%, and 3 other saddles weren't found again. Real films have rarer and deeper traps, and other defects, than a few small cells do.", "film_alone": {"atoms_in_a_cell": {"Si": 30, "C": 10, "O": 55, "H": 30}, "density_g_per_cm3": 1.79, "r²SCAN_permittivity_at_Γ_as_a_median_of_three_cells": {"static": 3.27, "optical": 2.07}, "gap_at_Γ_eV": {"r²SCAN": 6.36, "r²SCAN+rVV10": 6.22, "PBEsol": 5.68, "HSE06": 7.25, "DD-PBE0": 10.12}}, "definitions": "A cell's barrier is the highest top on the lowest chain of hops found that takes the guest from its lowest site to a site at least 10 Å away, and counts from the lowest site. The search, in r²SCAN, pulled the guest from the low sites in many directions, ran elastic bands between some of them, converged the saddles that mattered, and relaxed to both sides of each. The other methods were run only at the first site and r²SCAN's one or two highest tops, so they can miss their own highest. It's that atom's own barrier, with no field and no other defect. The charge is the whole cell's, and the barrier has no correction for its images. The film's strain energy is that of its atoms as they stand, with the guest taken away, over the untouched film. Its lasting change compares the last site with the first, each emptied and relaxed. Two of the film's atoms count as bonded up to 0.33 Å over their covalent radii's sum, unless both are Si, Ge, B or P and they share two or more N, O or C neighbours. A bond is listed as broken or made only if their distance also changes by over 0.5 Å, and a metal's contacts with metals, Si or Ge aren't listed.", "this_charge's_mean_energy_over_the_stablest_at_mid-gap_eV": {"r²SCAN": 0.0, "HSE06": 0.0}, "mean_barrier_eV": {"r²SCAN": 3.13, "r²SCAN+rVV10": 3.13, "PBEsol": 3.21, "HSE06": 3.15, "DD-PBE0": 3.21}, "methods_spread_percent_of_r²SCAN's": 3, "methods_agree_on_the_cells'_order": false, "rates": {"about": "log₁₀ of the rate a second of such a move, from each method's mean barrier, with an assumed prefactor of 10¹³ a second, no field, and the film and the charge unchanged. An error of 0.2 eV is 1.5 powers of ten at 400 °C.", "100 °C": {"r²SCAN": -29.3, "r²SCAN+rVV10": -29.3, "PBEsol": -30.4, "HSE06": -29.5, "DD-PBE0": -30.4, "r²SCAN's_slowest_and_fastest_cells": [-32.2, -24.1]}, "400 °C": {"r²SCAN": -10.4, "r²SCAN+rVV10": -10.4, "PBEsol": -11.0, "HSE06": -10.6, "DD-PBE0": -11.0, "r²SCAN's_slowest_and_fastest_cells": [-12.0, -7.6]}}, "by_cell": {"cell 1": {"search": "386 pulls (140 of them drawing together atoms of the film that had lost a bond) and 21 bands met 297 sites and 20 converged saddles, in 26,320 force calls, of which the last 4,629 gained little or nothing.", "barrier_eV": {"r²SCAN": 2.75, "r²SCAN+rVV10": 2.77, "PBEsol": 2.69, "HSE06": 2.63, "DD-PBE0": 2.57}, "r²SCAN": {"lowest_site": {"film's_bonds_changed": {"broken": {"Si–C": 1, "C–H": 1}}, "neighbours_Å": "H 1.59, C 1.99, C 2.01, Si 2.25", "guest's_Bader_charge_e": -0.01, "cell's_moment_μB": 0, "highest_filled_level": {"over_the_film's_valence_edge_eV": 2.24, "share_on_the_guest": 0.66}, "lowest_empty_level": {"over_the_film's_valence_edge_eV": 4.7, "share_on_the_guest": 0.38}, "film's_strain_energy_eV": 8.16, "atoms_within_3.6_Å_of_the_guest_xyz": "H 0.84 -0.77 -1.11; C -1.43 -1.08 0.86; C 0.38 1.96 0.19; Si -1.23 0.27 -1.87; H -0.87 -2.02 0.63; H 1.43 1.89 -0.16; H -1.45 -0.95 1.94; H -0.13 2.68 -0.46; H -2.44 -1.15 0.46; H 2.91 -0.59 0.60; Si 0.38 2.53 1.96; O -0.77 1.62 -2.71; O -1.10 -0.97 -2.95; O -2.86 0.42 -1.65; O -0.99 1.98 2.64"}, "highest_top": {"distance_from_the_lowest_site_Å": 9.6, "film's_bonds_changed_since_then": {"broken": {"C–H": 1}, "made": {"Si–C": 1, "C–H": 1}}, "neighbours_Å": "H 1.56, H 1.72, C 1.87, H 1.92", "guest's_Bader_charge_e": 0.36, "cell's_moment_μB": 0, "highest_filled_level": {"over_the_film's_valence_edge_eV": 3.3, "share_on_the_guest": 0.72}, "lowest_empty_level": {"over_the_film's_valence_edge_eV": 4.86, "share_on_the_guest": 0.47}, "film's_strain_energy_eV": 6.22, "atoms_within_3.6_Å_of_the_guest_xyz": "H 0.28 -0.11 -1.53; H -1.00 -1.40 -0.01; C 0.23 -1.77 0.54; H 1.37 1.32 -0.18; C 0.82 2.33 -0.25; H -0.01 -2.06 1.58; H 0.16 2.34 -1.12; H 0.30 2.63 0.66; Si 1.21 -2.89 -0.58; H 2.67 0.32 2.03; O 0.65 -2.79 -2.10; O 2.73 -2.31 -0.40"}, "hops": [{"top_eV": 2.68, "neighbours_at_the_top_Å": "H 1.58, H 1.79, C 1.87, O 2.21, O 2.61", "next_site_eV": 1.51, "neighbours_there_Å": "H 1.57, H 1.58, C 2.06, C 2.12, O 2.43", "guest_moves_Å": 5.1, "film's_largest_move_Å": 5.7, "lesser_sites_passed": 4}, {"top_eV": 2.32, "neighbours_at_the_top_Å": "H 1.57, H 2.03, H 2.06, C 2.11, O 2.20, O 2.52", "next_site_eV": 1.67, "neighbours_there_Å": "H 1.52, H 1.57, C 2.11, C 2.12, O 2.45, O 2.57", "guest_moves_Å": 0.2, "film's_largest_move_Å": 3.2, "lesser_sites_passed": 2}, {"top_eV": 2.69, "top_is": "the highest point of a pull or a band, as no saddle converged", "neighbours_at_the_top_Å": "H 1.57, H 2.04, C 2.11, O 2.23, O 2.41", "next_site_eV": 1.5, "neighbours_there_Å": "H 1.57, H 1.60, C 1.82, O 2.21", "guest_moves_Å": 2.1, "film's_largest_move_Å": 3.2, "lesser_sites_passed": 3}, {"top_eV": 2.65, "top_is": "the highest point of a pull or a band, as no saddle converged", "neighbours_at_the_top_Å": "H 1.56, H 1.66, C 1.87, O 2.33, O 2.52", "next_site_eV": 1.26, "neighbours_there_Å": "H 1.56, H 1.57, C 2.01, H 2.07, C 2.09, O 2.36, O 2.64", "guest_moves_Å": 1.8, "film's_largest_move_Å": 2.4, "lesser_sites_passed": 2}, {"top_eV": 2.36, "neighbours_at_the_top_Å": "H 1.58, H 1.70, H 1.85, C 1.90, O 2.44, O 2.48", "next_site_eV": 1.36, "neighbours_there_Å": "H 1.57, H 1.60, C 1.83, H 2.15, O 2.28, O 2.57", "guest_moves_Å": 0.6, "film's_largest_move_Å": 3.7, "lesser_sites_passed": 1}, {"top_eV": 2.75, "top_is": "the highest point of a pull or a band, as no saddle converged", "neighbours_at_the_top_Å": "H 1.56, H 1.72, C 1.87, H 1.92", "next_site_eV": 1.8, "neighbours_there_Å": "H 1.55, H 1.57, C 2.02, C 2.09, H 2.09", "guest_moves_Å": 3.0, "film's_largest_move_Å": 3.7, "lesser_sites_passed": 3}], "film's_bonds_changed_at_the_end": {"broken": {"C–H": 2}, "made": {"Si–C": 1, "C–H": 1}}, "lasting_change_in_the_film_eV": 3.45}}, "cell 2": {"search": "5 paths that a learned potential proposed, 431 pulls (162 of them drawing together atoms of the film that had lost a bond) and 17 bands met 357 sites and 26 converged saddles, in 31,421 force calls, of which the last 7,960 gained little or nothing.", "barrier_eV": {"r²SCAN": 3.35, "r²SCAN+rVV10": 3.44, "PBEsol": 3.61, "HSE06": 3.23, "DD-PBE0": 3.3}, "r²SCAN": {"lowest_site": {"film's_bonds_changed": {"broken": {"Si–C": 1, "C–H": 3}, "made": {"C–C": 1}}, "neighbours_Å": "H 1.57, H 1.58, H 1.58, C 2.20, C 2.25, O 2.31, Si 2.38, O 2.59", "guest's_Bader_charge_e": 0.42, "cell's_moment_μB": 0, "highest_filled_level": {"over_the_film's_valence_edge_eV": 2.06, "share_on_the_guest": 0.64}, "lowest_empty_level": {"over_the_film's_valence_edge_eV": 5.28, "share_on_the_guest": 0.36}, "film's_strain_energy_eV": 10.21, "atoms_within_3.6_Å_of_the_guest_xyz": "H -1.54 0.31 0.08; H -0.72 -0.31 1.37; H -0.93 0.60 -1.13; C -0.70 -2.07 -0.26; C 0.34 -1.86 -1.21; O 1.91 -1.06 0.75; Si 0.02 2.11 1.11; O 1.74 1.14 -1.54; H -0.50 -2.61 0.65; H -1.72 -2.16 -0.60; H 0.08 -1.76 -2.26; Si 2.06 -1.97 -0.66; O 1.02 3.05 0.16; Si 1.28 2.72 -1.39; H -2.79 -0.37 -1.94; Si 2.99 -0.23 1.68; O 0.63 2.17 2.65; O -1.32 3.09 1.18"}, "highest_top": {"distance_from_the_lowest_site_Å": 2.9, "film's_bonds_changed_since_then": "none", "neighbours_Å": "H 1.54, H 1.56, H 1.58, H 2.28, Si 2.38", "guest's_Bader_charge_e": -0.15, "cell's_moment_μB": 0, "highest_filled_level": {"over_the_film's_valence_edge_eV": 2.39, "share_on_the_guest": 0.67}, "lowest_empty_level": {"over_the_film's_valence_edge_eV": 4.89, "share_on_the_guest": 0.42}, "film's_strain_energy_eV": 10.67, "atoms_within_3.6_Å_of_the_guest_xyz": "H 0.29 1.34 -0.70; H -1.07 1.09 0.32; H -0.11 0.30 1.54; H -0.53 -0.70 -2.11; Si 1.95 1.07 0.86; C -0.54 -1.75 -2.47; H 0.27 -2.32 -2.01; O 1.49 2.61 1.27; O 0.05 2.09 -2.54; O 3.16 1.24 -0.27; O 2.79 0.54 2.19; H -2.43 1.93 1.82"}, "hops": [{"top_eV": 3.35, "top_is": "the highest point of a pull or a band, as no saddle converged", "neighbours_at_the_top_Å": "H 1.54, H 1.56, H 1.58, H 2.28, Si 2.38", "next_site_eV": 0.22, "neighbours_there_Å": "H 1.56, H 1.57, H 1.66, C 2.14, C 2.22", "guest_moves_Å": 1.0, "film's_largest_move_Å": 3.4, "lesser_sites_passed": 2}, {"top_eV": 3.21, "neighbours_at_the_top_Å": "H 1.57, H 1.58, H 1.61, C 1.88, C 2.31", "next_site_eV": 0.41, "neighbours_there_Å": "H 1.57, H 1.58, C 1.99, C 2.00", "guest_moves_Å": 1.0, "film's_largest_move_Å": 4.0, "lesser_sites_passed": 4}, {"top_eV": 2.88, "top_is": "the highest point of a pull or a band, as no saddle converged", "neighbours_at_the_top_Å": "H 1.54, C 2.15, O 2.36, O 2.46", "next_site_eV": 0.59, "neighbours_there_Å": "H 1.60, C 1.80, Si 2.23, O 2.25", "guest_moves_Å": 4.2, "film's_largest_move_Å": 3.6, "lesser_sites_passed": 4}, {"top_eV": 2.8, "top_is": "the highest point of a pull or a band, as no saddle converged", "neighbours_at_the_top_Å": "H 1.57, H 1.82, H 1.94, C 2.02", "next_site_eV": 0.25, "neighbours_there_Å": "H 1.58, H 1.58, C 2.01, C 2.04", "guest_moves_Å": 2.2, "film's_largest_move_Å": 3.6, "lesser_sites_passed": 1}, {"top_eV": 2.96, "top_is": "the highest point of a pull or a band, as no saddle converged", "neighbours_at_the_top_Å": "H 1.58, H 1.92, C 2.00, H 2.31, Si 2.33", "next_site_eV": 0.37, "neighbours_there_Å": "H 1.58, H 1.58, C 1.98, C 2.01", "guest_moves_Å": 3.4, "film's_largest_move_Å": 5.3, "lesser_sites_passed": 5}, {"top_eV": 2.54, "neighbours_at_the_top_Å": "H 1.58, H 1.82, H 1.97, C 1.98", "next_site_eV": 1.07, "neighbours_there_Å": "H 1.58, H 1.60, H 1.60, C 2.08, C 2.09, C 2.17", "guest_moves_Å": 1.8, "film's_largest_move_Å": 3.9, "lesser_sites_passed": 2}], "film's_bonds_changed_at_the_end": {"broken": {"C–H": 3, "C–C": 1}, "made": {"Si–C": 1, "C–H": 3}}, "lasting_change_in_the_film_eV": 0.48}}, "cell 3": {"search": "565 pulls (207 of them drawing together atoms of the film that had lost a bond) and 19 bands met 424 sites and 24 converged saddles, in 36,636 force calls, of which the last 4,605 gained little or nothing.", "barrier_eV": {"r²SCAN": 3.29, "r²SCAN+rVV10": 3.2, "PBEsol": 3.33, "HSE06": 3.6, "DD-PBE0": 3.76}, "r²SCAN": {"lowest_site": {"film's_bonds_changed": {"broken": {"Si–C": 1, "C–H": 4}, "made": {"C–C": 1, "C–H": 1}}, "neighbours_Å": "H 1.57, H 1.60, H 1.64, C 2.17, C 2.26, O 2.33, Si 2.34", "guest's_Bader_charge_e": 0.2, "cell's_moment_μB": 0, "highest_filled_level": {"over_the_film's_valence_edge_eV": 2.45, "share_on_the_guest": 0.6}, "lowest_empty_level": {"over_the_film's_valence_edge_eV": 4.88, "share_on_the_guest": 0.33}, "film's_strain_energy_eV": 9.44, "atoms_within_3.6_Å_of_the_guest_xyz": "H 1.22 -0.59 0.79; H 0.85 0.96 -0.95; H -0.58 0.94 1.22; C -0.34 -0.97 -1.91; C 0.25 -1.96 -1.10; O -1.40 -1.66 0.86; Si 1.17 1.83 0.88; H -1.43 -0.89 -1.99; H 0.20 -0.57 -2.76; H 1.28 -2.21 -1.31; Si -0.71 -2.96 0.09; O 0.41 3.27 0.57; O 1.28 1.77 2.53; Si -1.96 -1.40 2.39; O 2.77 2.03 0.45"}, "highest_top": {"distance_from_the_lowest_site_Å": 2.4, "film's_bonds_changed_since_then": {"broken": {"C–C": 1}, "made": {"C–H": 2}}, "neighbours_Å": "H 1.57, H 1.91, C 1.94, Si 2.27, O 2.50", "guest's_Bader_charge_e": -0.23, "cell's_moment_μB": 0, "highest_filled_level": {"over_the_film's_valence_edge_eV": 2.92, "share_on_the_guest": 0.59}, "lowest_empty_level": {"over_the_film's_valence_edge_eV": 5.36, "share_on_the_guest": 0.36}, "film's_strain_energy_eV": 8.46, "atoms_within_3.6_Å_of_the_guest_xyz": "H -0.90 0.92 -0.90; H -1.44 -1.18 -0.41; C -1.29 -1.20 0.82; Si -0.64 1.62 1.46; O 1.05 -1.48 -1.72; H -0.86 -2.11 1.25; H -2.19 -0.88 1.31; O 1.41 0.98 -2.58; O 0.71 2.57 1.73; Si 1.05 -0.52 -3.05; O 2.59 2.05 -0.10; O 1.38 -3.04 0.33; O -1.85 2.66 1.06; O -1.04 1.23 3.05; C -2.49 -2.38 -0.62; Si 1.37 -3.05 -1.29"}, "hops": [{"top_eV": 3.29, "neighbours_at_the_top_Å": "H 1.57, H 1.91, C 1.94, Si 2.27, O 2.50", "next_site_eV": 1.3, "neighbours_there_Å": "H 1.56, C 1.81, Si 2.27, O 2.57", "guest_moves_Å": 2.6, "film's_largest_move_Å": 5.5, "lesser_sites_passed": 8}, {"top_eV": 2.66, "neighbours_at_the_top_Å": "O 1.86, H 2.19, Si 2.27, O 2.37", "next_site_eV": 1.32, "neighbours_there_Å": "H 1.59, O 1.85, C 2.03, Si 2.31", "guest_moves_Å": 3.0, "film's_largest_move_Å": 3.7, "lesser_sites_passed": 5}, {"top_eV": 2.95, "neighbours_at_the_top_Å": "O 1.85, H 1.95, Si 2.29, Si 2.66", "next_site_eV": 0.69, "neighbours_there_Å": "H 1.58, C 1.84, Si 2.25, O 2.40, O 2.43, O 2.44", "guest_moves_Å": 2.4, "film's_largest_move_Å": 5.0, "lesser_sites_passed": 2}, {"top_eV": 2.93, "top_is": "the highest point of a pull or a band, as no saddle converged", "neighbours_at_the_top_Å": "H 1.56, C 1.83, Si 2.16, O 2.56, O 2.67", "next_site_eV": 0.86, "neighbours_there_Å": "H 1.57, C 1.82, Si 2.27, O 2.32", "guest_moves_Å": 1.1, "film's_largest_move_Å": 2.0}, {"top_eV": 2.59, "neighbours_at_the_top_Å": "H 1.55, C 1.91, O 2.38", "next_site_eV": 1.47, "neighbours_there_Å": "H 1.58, H 1.59, C 1.82, H 2.30, O 2.38, O 2.61", "guest_moves_Å": 1.9, "film's_largest_move_Å": 3.4, "lesser_sites_passed": 1}, {"top_eV": 2.58, "neighbours_at_the_top_Å": "H 1.58, H 2.01, C 2.04, O 2.23, O 2.56", "next_site_eV": 0.87, "neighbours_there_Å": "H 1.58, H 1.59, C 2.02, C 2.05, O 2.67", "guest_moves_Å": 2.0, "film's_largest_move_Å": 4.1, "lesser_sites_passed": 2}], "film's_bonds_changed_at_the_end": {"broken": {"C–C": 1, "C–H": 3}, "made": {"Si–C": 1, "C–H": 4}}, "lasting_change_in_the_film_eV": -2.39}}}, "doubts": ["Some of these results are doubtful; see the notes after them."], "notes_on_the_results": {"doubts": ["The highest top in cell 1 is the highest point of a pull or a band, as no saddle converged, so it's rough.", "In cell 1 the guest leaves the film damaged, so a lower way probably exists, which may be a collective one.", "In the single step over the highest top in cell 1, one of the film's atoms moves 1.6 Å, and the guest only 0.4 Å. That may be what frees the guest, or a lower chain may avoid it.", "The highest top in cell 2 is the highest point of a pull or a band, as no saddle converged, so it's rough."]}, "run_times": ["further relaxations at one charge, in r²SCAN at the searches' cutoff, in our DFT code, 3 runs (126 atoms): 165 to 174 s each on one H100.", "a stretch of the search for hops, in r²SCAN at the searches' cutoff, in our DFT code, 7 runs (126 atoms): 374 to 3,269 s each on one H100.", "searches for saddles and their ends with a learned potential, and not DFT, 6 runs (126 atoms): 444 to 1,068 s each on one shared H100.", "single points in r²SCAN, with the search for lower states, in our DFT code, 12 runs (125 to 126 atoms): 164 to 1,531 s each on 8 vCPUs (AMD EPYC 9755).", "single points in r²SCAN, then r²SCAN+rVV10, then PBEsol, with the search for lower states, in our DFT code, 8 runs (126 atoms): 196 to 366 s each on 8 vCPUs (AMD EPYC 9755).", "single points in HSE06, then DD-PBE0, with the search for lower states, in our DFT code, 8 runs (126 atoms): 35 to 86 s each on one H100.", "relaxations of the film with the guest taken out, in r²SCAN at the searches' cutoff, in our DFT code, 3 runs (125 atoms): 577 to 1,044 s each on 4 vCPUs (AMD EPYC 9755).", "saddles from proposed paths, in r²SCAN at the searches' cutoff, in our DFT code (126 atoms): 220 s on one H100.", "bands that could complete a lower chain, in r²SCAN at the searches' cutoff, in our DFT code (126 atoms): 28 s on one H100."]}